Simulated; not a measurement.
{"material": "rutile TiO₂ with 1 In for Ti and 1 Cl for O in 8 formula units, in the lowest arrangement found, stress-free", "wanted": "its permittivity, soft modes and gap, as a capacitor's dielectric", "series": ["rutile TiO₂ with 1 M for Ti and 1 Cl for O in 8 formula units, in the lowest arrangement found, stress-free: M changes", "rutile TiO₂ with 1 In for Ti in 8 formula units, made neutral, in the lowest arrangement found, stress-free: what makes it neutral changes", "rutile TiO₂ with n times 1 In for Ti and 1 Cl for O, in the lowest arrangement found, stress-free: the share changes"], "method": "Plane-wave PAW DFT in VASP 6.6.1 (a patched build, r10 and r13), at 0 K and without spin, in a neutral periodic cell, Ti₇InO₁₅Cl. It has a cutoff of 600 eV, mostly the GW potentials, a correction for Pulay stress, and 16 k-points, moved a quarter of a step off Γ. The learned potential PET-MAD relaxed all 5 distinct arrangements of the added and missing atoms. It then searched for distortions from 184 shaken starts, and PBEsol relaxed its lowest 3 minima and went on from the lowest. The arrangements had two searches, of which the second and longer favoured symmetric ones, and replaced the first only if PBEsol put it 3 meV per formula unit lower. Each functional relaxed the atoms and the lattice itself, and went on downhill wherever a vibration at Γ was unstable, alone or with a strain, whose stiffness was taken from the learned potential. So only distortions with this cell's period were tried. Force constants are by central differences: along all 69 directions in PBEsol, and along the soft and polar ones (12 in r²SCAN+rVV10 and 13 in the LDA) in the others, with PBEsol's between the rest. Optical permittivities and Born charges are by perturbation theory, which VASP doesn't have for meta-GGAs. So each permittivity that is labelled r²SCAN+rVV10 has that functional's structure and forces, but PBEsol's optical part and Born charges on that structure. For fields of 1 MV/cm, the atoms are relaxed at fixed strain under the field's forces on their zero-field Born charges, with the symmetry that the field leaves. Gaps are on a finer mesh through Γ. A hybrid's is for the r²SCAN+rVV10 structure, as PBEsol's gap there plus the hybrid's change from it on a coarse mesh. The dielectric-dependent hybrid is PBE0 with its share of exact exchange set to 1 over PBEsol's mean optical permittivity there.", "definitions": "Permittivities are relative and at fixed strain, for one domain with classical ions at 0 K, and have no part from moving walls, hopping defects or carriers. a, b and c are the conventional axes of the ideal rutile structure, as this cell deforms them. Where it shears them, values along a, b and c are along the three perpendicular directions that lie nearest to them. A mean is a third of the trace. A numerical range is for every force constant being 0.1 eV/Å² stiffer or softer, and a permittivity is given as over a value where a direction that carries a dipole is too flat to resolve. The permittivity between two fields is the change in electric displacement over the change in field, each applied to the relaxed cell. An axis's soft mode is the lowest transverse vibration that gives at least a tenth of the ions' permittivity along it, or else the one that gives most. Where several give about a tenth, a slight change in the forces can change which that is. A negative frequency is an imaginary one. A polar distortion is one that allows a polarisation which the ions on their ideal sites wouldn't, and may be only a dopant's off-centring. Shifts are from the nearest ideal sites, less the anions' mean shift. Their polarisation has no part from the electrons, and includes that of the atoms that move around a dopant or vacancy, which isn't ferroelectricity. Space groups hold within 0.012 Å, and coordinations are Hoppe's effective ones. A cell's framework is the bonds of the cations on Ti's sites, up to 1.3 times each one's mean length. The cell counts as its phase while it keeps most of the ideal framework's bonds, gains few others, and keeps roughly its shape, so it may be tilted, distorted, or rebuilt around a dopant.", "known_errors": ["Against measurements, where the first method is judged by marks that were set beforehand. In these checks alone, a cell with any polar distortion counts as having a 1/ε of 0, since none of the measured crystals is ferroelectric.", "1/ε of rutile, anatase, SnO₂ and GeO₂ at room temperature, in r²SCAN+rVV10, PBEsol and the LDA: 7 values are off by a mean 27%, 31% and 21%, or with signs −23%, −31% and −19% (mark 20%). That misses.", "1/ε of rutile, titanates and BaZrO₃ under 50 K, in r²SCAN+rVV10, PBEsol and the LDA: 6 values are off by a mean 32%, 49% and 31%, or with signs −27%, −49% and −2.7% (mark 20%). That misses.", "1/ε between undoped oxides or their axes, in r²SCAN+rVV10, PBEsol and the LDA: 20 changes are off by 23%, 24% and 26% of their mean size (mark 50%); the sign is right in 20, 20 and 20 of 20 (mark 80%). That passes. Scored again afterwards, with each polar cell's own permittivity: 20 changes are off by 24%, 26% and 26% of their mean size; the sign is right in 20, 19 and 20 of 20.", "1/ε with doping or alloying, in rutile, perovskites and MgO, where Al in rutile has only a sign, in r²SCAN+rVV10, PBEsol and the LDA: 7 changes are off by 132%, 122% and 136% of their mean size (mark 50%); the sign is right in 8, 5 and 7 of 10 (mark 80%). That misses. Scored again afterwards, with each polar cell's own permittivity: 7 changes are off by 62%, 72% and 63% of their mean size; the sign is right in 8, 6 and 7 of 10.", "SrTiO₃'s permittivity between ±1 MV/cm at room temperature, from a fit that is probably extrapolated, and which of two directions in rutile a field lowers more, in r²SCAN+rVV10, PBEsol and the LDA: 1 value is off by 39%, 54% and 17%, or with signs 39%, 54% and 17% (mark 30%); the sign is right in 1, 1 and 1 of 1 (mark 100%). That misses.", "Undoped oxides' soft modes at room temperature, in r²SCAN+rVV10, PBEsol and the LDA: 11 values are off by a mean 17%, 27% and 15%, or with signs −14%, −27% and −9% (mark 15%). That misses.", "Undoped oxides' lattice constants at room temperature, in r²SCAN+rVV10, PBEsol and the LDA: 12 values are off by a mean 0.2%, 0.3% and 1.2%, or with signs −0.2%, −0.3% and −1.2% (mark 0.5%). That passes.", "Undoped oxides' optical permittivity, which for the first method is PBEsol's on its structure, in r²SCAN+rVV10, PBEsol and the LDA: 7 values are off by a mean 15%, 16% and 15%, or with signs 15%, 16% and 15% (mark 10%). That misses.", "Undoped oxides' gaps, mostly optical ones, in HSE06, the dielectric-dependent hybrid, r²SCAN+rVV10, PBEsol and the LDA: 18 values are off by a mean 8%, 6%, 29%, 42% and 40%, or with signs −2.6%, 3.0%, −29%, −42% and −40% (mark 10%); 11 changes are off by 38%, 20%, 38%, 48% and 43% of their mean size (mark 50%); the sign is right in 10, 11, 10, 9 and 10 of 11 (mark 80%). That passes.", "Undoped rutile TiO₂ is much too soft here. Its permittivity in r²SCAN+rVV10 is about 270 along a and 440 along c, against a measured 90 and 167 at room temperature, and 115 and 251 at 4 K (Samara and Peercy). So it probably turns polar too readily with strain or dopants. In PBEsol even the stress-free crystal distorts, by its vibration at (½, ½, ¼), which the real one doesn't.", "A ferroelectric cell's permittivity is that of one frozen domain. So a dopant or strain that makes it more polar can lower it here, and yet raise it at room temperature, by bringing the Curie point nearer. No such permittivity has a check against measurements.", "A finer k-mesh moved a soft mode's force constant by up to 0.1 eV/Å² in rutile, anatase and SrTiO₃, which is about 3% of a permittivity of 100, and 30% of one of 1,000. Equivalent axes can differ by as much. Four cases were repeated whole on finer meshes, which moved their gaps by under 1%.", "In the first 63 repeats in Quantum ESPRESSO, with other potentials, PBEsol's 1/ε differed by a median 3%. Soft crystals differed more: KTaO₃'s permittivity was about 330 here and 2,500 there, and BaO's 109 and 75.", "A doped cell is one arrangement, and not an average over them. So the arrangement, and the cell's shape, can decide the sign of a change, and of a trend with the share.", "The learned potential slightly favours polar forms. Of the first 135 cells that were searched again from another seed, two ended lower, by 1 and 4 meV per formula unit. "], "doubts": ["Some of these results are doubtful; see the notes after them."], "principal_static_permittivities": {"PBEsol": [22.2, 49.6, 176], "LDA": [25.9, 50.9, 202]}, "its_share_of_the_ions'_permittivity": {"PBEsol": [0.36, 0.29, 0.14], "LDA": [0.49, 0.41, 0.21]}, "the_cell's_lowest_and_highest_optical_vibration_per_cm": {"PBEsol": [49, 786]}, "gap_eV": {"PBEsol": 2.06, "LDA": 1.91, "HSE06": 3.57, "dielectric-dependent hybrid": 3.39}, "dielectric-dependent_hybrid's_share_of_exact_exchange": 0.151, "space_group": {"r²SCAN+rVV10": "Cm, with a polar distortion", "PBEsol": "Cm, with a polar distortion", "LDA": "Cm, with a polar distortion"}, "a_b_c_A": {"PBEsol": [4.756, 4.761, 3.011], "LDA": [4.678, 4.684, 2.999]}, "angles_deg": {"PBEsol": [90.0, 90.0, 85.4], "LDA": [90.0, 90.0, 86.4]}, "volume_per_formula_unit_A3": {"PBEsol": 33.99, "LDA": 32.8}, "polarisation_of_the_ions'_shifts_by_formal_charges_uC_per_cm2": {"PBEsol": 19.6, "LDA": 16.7}, "changes": {"from": "rutile TiO₂, stress-free", "the gap, in eV": {"PBEsol": 0.19, "LDA": 0.07, "HSE06": 0.17, "dielectric-dependent hybrid": 0.39, "methods_agree_on_the_sign": "yes"}}, "notes_on_the_results": {"doubts": ["In r²SCAN+rVV10 and the LDA a vibration that carries a dipole is so soft that the static permittivity along a (the most polarisable axis in PBEsol) is uncertain by more than 20%.", "In PBEsol a field of 1 MV/cm seems to switch the cell to another polarisation or form, which may even lie slightly lower, so the permittivity between the fields includes that jump, and may not be reversible.", "In r²SCAN+rVV10, PBEsol and the LDA the cell is polar, so its permittivity may be a frozen ferroelectric's, and far from that at room temperature."]}, "run_times": ["a search with the learned potential PET-MAD, 3 runs (24 atoms): 89 to 106 s each on 16 vCPUs (Intel Xeon).", "a search with the learned potential PET-MAD, 3 runs (24 atoms): 136 to 229 s each on 32 vCPUs (AMD EPYC, Intel Xeon).", "PBEsol relaxation in VASP, 15 runs (24 atoms): 75 to 735 s each on 16 vCPUs (AMD EPYC, Intel Xeon).", "PBEsol forces on displaced atoms in VASP, 17 runs (24 atoms): 694 to 1,402 s each on 16 vCPUs (AMD EPYC, Intel Xeon).", "r²SCAN+rVV10 relaxation in VASP, 12 runs (24 atoms): 324 to 1,279 s each on 16 vCPUs (AMD EPYC, Intel Xeon).", "PBEsol permittivity and Born charges by perturbation theory in VASP, 4 runs (24 atoms): 891 to 1,584 s each on 16 vCPUs (AMD EPYC).", "r²SCAN+rVV10 forces on displaced atoms in VASP, 22 runs (24 atoms): 549 to 1,410 s each on 16 vCPUs (AMD EPYC, Intel Xeon).", "LDA relaxation in VASP, 8 runs (24 atoms): 129 to 919 s each on 16 vCPUs (AMD EPYC, Intel Xeon).", "LDA forces on displaced atoms in VASP, 16 runs (24 atoms): 129 to 1,075 s each on 16 vCPUs (AMD EPYC, Intel Xeon).", "r²SCAN+rVV10 relaxation under constant forces in VASP, 5 runs (24 atoms): 1,124 to 2,321 s each on 16 vCPUs (AMD EPYC, Intel Xeon).", "r²SCAN+rVV10 levels on a fine mesh in VASP (24 atoms): 840 s on 16 vCPUs (Intel Xeon).", "PBEsol relaxation under constant forces in VASP, 2 runs (24 atoms): 503 to 954 s each on 16 vCPUs (AMD EPYC).", "PBEsol levels on a fine mesh in VASP, 5 runs (24 atoms): 351 to 1,106 s each on 16 vCPUs (AMD EPYC, Intel Xeon).", "LDA permittivity and Born charges by perturbation theory in VASP (24 atoms): 1,619 s on 16 vCPUs (AMD EPYC).", "LDA relaxation under constant forces in VASP, 2 runs (24 atoms): 379 to 1,013 s each on 16 vCPUs (AMD EPYC).", "LDA levels on a fine mesh in VASP (24 atoms): 634 s on 16 vCPUs (AMD EPYC).", "HSE06 single point in VASP, 4 runs (24 atoms): 568 to 821 s each on 32 vCPUs (AMD EPYC, Intel Xeon).", "dielectric-dependent hybrid single point in VASP (24 atoms): 837 s on 32 vCPUs (AMD EPYC)."]}